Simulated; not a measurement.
{"formula": "Fr2BePo2", "space_group": "Ibam", "property": "orbital make-up of the electronic states", "method": {"name": "r²SCAN+rVV10, with Löwdin's projections of the states", "program": "our DFT code", "known_error": "In our tests on 61 crystals, our DFT code and VASP agreed within 0.05 eV on a centre and 1 point on a share nine times in ten, but another choice of orbitals often changes a share by 10 to 60% of itself, and typically moves a centre by 0.1 eV, or by 0.3 for an early metal's d and 0.7 for a metal's p."}, "notes": ["Our DFT code projects the states on free atoms' orbitals, made orthogonal by Löwdin's method, and our own script averages over energy, so counts and shares are approximate.", "A shell's centre is the mean energy of the middle 80% of its filled states, over all its element's atoms, and its marks are the means around their 10% and 90% points. Its count includes its share of the bonds, so a formally empty shell has one too.", "Energies are from the valence-band top, and states are counted down to −17 eV. A shell may have gaps between its marks, so its centre is a mean and needn't be a level. Weight in a distant band can pull a mark far out, and the centre too.", "The shares of the highest filled and the lowest empty state are means over any states that are degenerate with them. Those within 0.3 eV can differ, since a flatter band nearby can outweigh that state.", "These states are calculated without spin–orbit coupling, which would split Po 6p.", "The remaining notes are on the crystal's structure and ground state.", "Nearly all the compounds of Fr and Po from which the hull is built are copies of like elements' compounds, so a missing competing phase is likelier than usual.", "Without spin–orbit coupling, the gap in r²SCAN+rVV10 of a compound of Pb, Bi or Po can be far wider than the real one, as it is in PbTe and Bi₂Te₃.", "With spin–orbit coupling a gap in r²SCAN+rVV10 is usually too narrow, so it needn't be nearer the real one than the gap without."], "caution": "Some of these results are doubtful; see the notes after them.", "structure": {"cell": {"a": 7.977, "b": 15.5, "c": 7.042}, "sites": [["Fr", "8j", 0.1688, 0.3541, 0], ["Be", "4a", 0, 0, 0.25], ["Po", "8j", 0.1637, 0.0921, 0]], "relaxed_in": "r²SCAN+rVV10", "starting_structure": "a guess, made by putting other elements into another crystal's structure, with its cell estimated from like compounds, by learned potentials and a fit to DFT's volumes"}, "values": {"filled_shells": {"Po 6p": {"electrons_per_atom": 4.7, "centre_eV": -1.33, "lower_mark_eV": -3.4, "upper_mark_eV": -0.3}}, "shares_within_0.3_eV_of_the_valence_band_top_percent": {"Po 6p": 93, "the rest": 7}, "shares_within_0.3_eV_of_the_conduction_band_bottom_percent": {"Po 6p": 6, "the rest": 94}, "shares_of_the_highest_filled_state_percent": {"Po 6p": 97, "the rest": 3}, "shares_of_the_lowest_empty_state_percent": {"the rest": 100}}, "ground_state": {"method": "r²SCAN+rVV10", "program": "our DFT code", "energy_above_hull_meV_per_atom": 0, "magnetic_order": "none"}, "notes_on_the_results": {"notes": ["The rest of the states lies in shells that aren't named, such as most elements' outer s, or in no orbital, as between the atoms. At the conduction-band bottom it is so large that the named shells are a poor description. Most metals' empty p shells aren't projected on, so their neighbours' counts and shares take in part of that weight."]}, "run_times": {"this_property": ["Our DFT code, r²SCAN+rVV10 single point with density of states (10 atoms, 4×4×4 k-mesh, 9×9×9 k-mesh for the density of states): 76 s on 16 vCPUs (Intel Xeon)."]}}